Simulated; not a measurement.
{"formula": "Mg2PdCu2", "space_group": "R-3m", "property": "optical response and colour of a metal", "method": {"name": "r²SCAN", "program": "dft", "known_error": "In our tests on 21 metals, its reflectance near 633 nm missed the measured one by 4 percentage points in the median, but by 19 to 28 in copper, TiN and AuAl₂, and in an earlier test by 38 in VN."}, "notes": ["The spectrum is that of independent particles, without local fields or spin–orbit coupling. The free electrons' damping isn't calculated, but taken as 0.1 eV. The transitions between bands are smeared by 0.1 eV, and their lifetimes, which would smooth peaks and dips, are left out.", "A reflectance is a flat surface's at normal incidence, and the colour is that of its mirror reflection in daylight. They and ε are means over polarisations. The film is free-standing and has that mean ε, and the sunlight is AM1.5G. The sphere is far smaller than the wavelength, and a value for a range is a mean over photon energy.", "r²SCAN puts the filled d bands of Cu too high, so any transitions from them begin too low, in a true metal by some tenths of an eV.", "The lowest plasmon is taken as the first energy at which ε₁ rises through zero with an ε₂ under 2, or under 5 if that zero is sharp. The strongest peak of energy loss can lie far higher. Over 8 eV ε₁ often grazes zero, so the plasmon can be many eV wide, and another zero could have counted. Its energy hasn't been tested against measurement."], "values": {"unscreened_plasma_energy_of_free_electrons_eV": 6.47, "least_unscreened_plasma_energy_over_polarisations_eV": 5.41, "polarisation_of_plasmon_and_onset": "across c", "lowest_plasmon_eV": 10.02, "interband_onset_eV": null, "reflectance_percent": {"450 nm": 51, "550 nm": 66, "633 nm": 74, "650 nm": 76}, "permittivity_at_633_nm": {"ε1": -11, "ε2": 6.3}, "interband_ε2": {"0.5 eV": 85, "0.75 eV": 79, "1 eV": 35, "1.25 eV": 17, "1.5 eV": 9.0, "2 eV": 5.8, "3 eV": 6.4, "5 eV": 4.3}, "plasmonic_quality_−ε1/ε2_at_633_nm": 1.8, "colour_CIELAB": {"L*": 85, "a*": 2, "b*": 14, "C*": 14}, "sunlight_absorbed_by_an_opaque_piece_percent": 25, "daylight_through_a_10_nm_film_percent": 46, "width_of_hyperbolic_range_eV": 0.0, "absorption_of_a_small_sphere_in_water_um2_per_um3": {"400 to 700 nm": 31, "700 to 1350 nm": 2.5}, "mean_interband_ε2_from_800_to_2500_nm": 43}, "structure": {"cell": {"a": 4.285, "c": 13.846}, "sites": [["Mg", "6c", 0, 0, 0.3977], ["Pd", "3a", 0, 0, 0], ["Cu", "6c", 0, 0, 0.1905]], "relaxed_in": "r²SCAN", "starting_structure": "a calculated one from the Alexandria database"}, "ground_state": {"method": "r²SCAN", "program": "dft", "energy_above_hull_meV_per_atom": 105, "magnetic_order": "none"}, "notes_on_the_results": {"notes": ["The free electrons' plasma energy is 6.47 eV (6.9 across c and 5.4 along c). The plasmon is given for light polarised across c, where the crystal conducts best. That polarisation's ε₁ first rises through zero at 3.23 eV, but with an ε₂ of 6.3 that is too damped to count as a plasmon. The lowest zero that is sharp, or has little loss, is the plasmon at 10.02 eV.", "Up to 8 eV, the mean ε₂ of the transitions between bands has local peaks of 92 at 0.6 eV and 11 at 3.6 eV. For light polarised across c, the ε₂ of the transitions between bands is already over 1 at 0.3 eV, the lowest energy that is looked at, so no onset is given. A clear window, in which it stays under 1 just above the plasmon, is looked for only where the plasmon lies under 5 eV.", "At 633 nm, by axis, ε is −15 + 4.9i across c and −3.5 + 9.1i along c. Depending on the polarisation, it reflects 86% across c and 50% along c, a contrast of 36 points.", "Between 0.5 and 5 eV, a small sphere of it in water absorbs with its most prominent peak at 2.88 eV, where its cross-section for each volume is 50 μm² per μm³ and ε is −3.1 + 5.2i for the polarisation that absorbs most. By 5 eV that cross-section has risen further, to 122. The sphere's plasmon needs ε₁ near −3.5 and a small ε₂.", "From 2.93 eV to 3.23 eV, ε₁ is negative for one polarisation and positive for another, and that is the widest of several such stretches. But to count as hyperbolic it has to be larger in size than ε₂ in both, and no such range is 0.05 eV wide. Within that stretch it comes nearest at 3.15 eV, where ε is −0.67 + 5.8i across c and 1.2 + 10i along c."]}, "run_times": {"this_property": ["r²SCAN single point with independent-particle optics (5 atoms, 800 k-points, 68 bands, k·p interpolation between the k-points): 53 s on 4 vCPUs (Intel Xeon)."]}}